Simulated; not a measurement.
{"formula": "AgScMo2O8", "space_group": "P-3m1", "property": "Seebeck coefficient against doping and temperature", "of": {"carriers": "electrons"}, "method": {"name": "Boltzmann equation at a constant relaxation time, on r²SCAN's bands with spin–orbit coupling", "program": "The DFT code and BoltzTraP2 26.3.1", "known_error": "In our only tests with gaps over 1 eV in r²SCAN, on three oxides and TiCoSb, whose gaps reach 2.2 eV, it fell short of all 14 measured coefficients, typically by a third."}, "notes": ["BoltzTraP2 interpolated the bands from 124 k-points that symmetry leaves distinct, and misses further points near the edges by about 1 meV.", "Each mass is that of one parabolic band with as many electrons and the same conductivity or Seebeck coefficient.", "The values without an axis are for grains of all orientations side by side.", "While one sign of carrier conducts, the coefficient depends on how the relaxation time changes with energy, and not on its length. The second set of values has scattering in proportion to the density of states, which in doped crystals missed measurements by more, nearly always falling short, and sometimes had the wrong sign.", "Doping only moves the Fermi level in the static crystal's bands, which is crude at 10²¹ per cm³. Phonon drag and polarons are left out, and whether the crystal can be so doped or so heated isn't calculated.", "The remaining notes are on the crystal's structure and ground state.", "r²SCAN puts Cu's and Ag's filled d levels too high, so such a compound's gap is typically 0.8 to 1.5 eV too narrow, and can close."], "caution": "Some of these results are doubtful; see the notes after them.", "structure": {"cell": {"a": 5.808, "c": 6.399}, "sites": [["Ag", "1a", 0, 0, 0], ["Sc", "1b", 0, 0, 0.5], ["Mo", "2d", "1/3", "2/3", 0.2128], ["O", "2d", "1/3", "2/3", 0.9452], ["O", "6i", 0.1648, 0.8352, 0.3014]], "relaxed_in": "r²SCAN", "starting_structure": "a calculated one from the Alexandria database"}, "values": {"net_doping_per_cm3": [1e+18, 1e+19, 1e+20, 1e+21], "seebeck_coefficient_microvolt_per_K": {"300 K": [-705, -507, -312, -138], "600 K": [-788, -590, -392, -198], "900 K": [-820, -621, -423, -225]}, "seebeck_coefficient_with_scattering_by_density_of_states_microvolt_per_K": {"300 K": [-624, -427, -241, -100], "600 K": [-738, -540, -344, -162], "900 K": [-789, -591, -393, -201]}, "seebeck_coefficient_by_axis_microvolt_per_K": {"a": {"300 K": [-702, -504, -310, -135], "600 K": [-785, -587, -389, -196], "900 K": [-817, -619, -421, -222]}, "c": {"300 K": [-794, -597, -402, -209], "600 K": [-843, -645, -446, -239], "900 K": [-855, -656, -457, -253]}}, "conductivity_over_relaxation_time_1e18_per_ohm_m_s": {"300 K": [0.012, 0.12, 1.1, 11], "600 K": [0.01, 0.1, 1.0, 10], "900 K": [0.0093, 0.093, 0.92, 8.9]}, "conductivity_over_relaxation_time_by_axis_1e18_per_ohm_m_s": {"a": {"300 K": [0.017, 0.17, 1.7, 16], "600 K": [0.015, 0.15, 1.5, 14], "900 K": [0.013, 0.13, 1.3, 12]}, "c": {"300 K": [0.00091, 0.0092, 0.095, 1.4], "600 K": [0.0015, 0.016, 0.16, 1.8], "900 K": [0.0017, 0.017, 0.17, 1.7]}}, "fermi_level_above_the_conduction_band_bottom_eV": {"300 K": [-0.14, -0.08, -0.02, 0.06], "600 K": [-0.35, -0.23, -0.1, 0.03], "900 K": [-0.57, -0.39, -0.21, -0.02]}, "conductivity_mass_in_electron_masses": {"300 K": [2.4, 2.4, 2.5, 2.6], "600 K": [2.7, 2.7, 2.7, 2.8], "900 K": [3.0, 3.0, 3.0, 3.2]}, "seebeck_mass_in_electron_masses": {"300 K": [5.1, 5.1, 5.2, 5.4], "600 K": [4.9, 4.9, 4.9, 4.7], "900 K": [4.2, 4.2, 4.1, 3.9]}, "highest_power_factor_over_relaxation_time_1e10_W_per_m_K2_s": {"300 K": 21, "600 K": 40, "900 K": 45}, "doping_at_that_power_factor_per_cm3": {"300 K": 1e+21, "600 K": 1e+21, "900 K": 1e+21}, "seebeck_coefficient_at_that_power_factor_microvolt_per_K": {"300 K": -138, "600 K": -198, "900 K": -225}, "gap_of_these_bands_eV": 3.11}, "ground_state": {"method": "r²SCAN", "program": "dft", "energy_above_hull_meV_per_atom": 24, "magnetic_order": "none"}, "notes_on_the_results": {"notes": ["The bands have a gap of 3.11 eV, against a gap of 3.20 eV without spin–orbit coupling.", "Within 0.3 eV of their bottom, the conduction bands have minima at Γ (one valley) and at Γ (one valley, 0.04 eV higher).", "The highest power factor is sought among the dopings of 10¹⁷ to 10²¹ per cm³ that give the coefficient the carriers' own sign, and leave the Fermi level within 0.5 eV of the gap. At 300, 600 and 900 K it is still rising at one of those limits."]}, "run_times": {"this_property": ["r²SCAN+SOC single point with band energies, 2 runs (12 atoms, 4×4×4 k-mesh): 12 s (bands at 38 k-points) and 22 s (bands at 122 k-points) on 16 vCPUs.", "BoltzTraP2, band interpolation and Boltzmann transport (12 atoms, 13 bands, 124 irreducible k-points): 5 s on 4 vCPUs (Intel Xeon).", "BoltzTraP2, band interpolation and search for valleys (12 atoms, 13 bands, 124 irreducible k-points): 2 s on 4 vCPUs (AMD EPYC).", "Together these used 9.5 vCPU-minutes."]}}